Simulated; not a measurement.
{"formula": "Sr2ZnAsP", "space_group": "Cmc2_1", "property": "band gap under pressure", "method": {"name": "r²SCAN+rVV10, from cells of slightly less and more volume with the shape and atoms relaxed, at 0 K", "program": "dft", "known_error": "In our tests of r²SCAN on nine mostly stiff crystals without moments, the gap's dE/d ln V was on average 1.0 eV from the measured one and its dE/dP 7 meV per GPa, though a soft crystal's error per GPa can be many times that."}, "caution": "The crystal's structure or ground state is in some doubt; see the notes after the results.", "structure": {"cell": {"a": 4.242, "b": 16.143, "c": 7.559}, "sites": [["Sr", "4a", 0, 0.0352, 0], ["Sr", "4a", 0, 0.2102, 0.3392], ["Zn", "4a", 0, 0.4053, 0.1476], ["As", "4a", 0, 0.4357, 0.7963], ["P", "4a", 0, 0.1642, 0.723]], "relaxed_in": "r²SCAN+rVV10", "starting_structure": "a calculated one from the Open Quantum Materials Database"}, "values": {"gap_slope_with_pressure_meV_per_GPa": 52.1, "gap_slope_with_log_volume_eV": -2.64, "least_direct_gap_slope_with_log_volume_eV": -2.64, "hydrostatic_bulk_modulus_GPa": 50.5}, "ground_state": {"method": "r²SCAN+rVV10", "program": "dft", "energy_above_hull_meV_per_atom": 0, "band_gap_eV": 0.91, "magnetic_order": "none"}, "notes_on_the_results": {"notes": ["With 2% less and more volume (steps of 0.02 in ln V), and the shape and atoms relaxed, the pressure changes by +1.05 and −0.97 GPa, which is a bulk modulus of 50.5 GPa. Each 1% of volume changes a by 0.23%, b by 0.38% and c by 0.40%.", "The r²SCAN+rVV10 gap changes by +52 meV when squeezed and by −53 meV when stretched, so dE/d ln V is −2.64 eV and dE/dP is 52.1 meV per GPa.", "The gap stays direct, so the least direct gap has nearly the same slope.", "The remaining notes are on the crystal's structure and ground state.", "At its size, the gap in r²SCAN+rVV10 is typically 20 to 40% too narrow, by our tests, and can be under half the real one."]}, "run_times": {"this_property": ["r²SCAN+rVV10 relaxation in a fixed cell, 6 runs (10 atoms, 160 k-points): from 5 s (1 step) to 20 s (4 steps) on 16 vCPUs, summing to 96 s.", "r²SCAN+rVV10 single point with band energies, 3 runs (10 atoms, bands at 26 k-points): from 25 s (80 k-points) to 28 s (120 k-points) on 4 vCPUs (Intel Xeon), summing to 79 s.", "Together these used 31 vCPU-minutes."]}}